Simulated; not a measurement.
{"formula": "C11H8ClN5O7", "space_group": "P-1", "property": "Bader charges", "method": {"name": "r²SCAN+rVV10, with Bader's analysis of the density", "program": "our DFT code", "known_error": "In our tests on over 100 crystals, our DFT code's and VASP's mean charges of an element differed by 0.01 e in the median, and by about 0.3 e at most, in perchlorates, where our DFT code's match a calculation with all the electrons."}, "notes": ["Sites are numbered by element in the order of the structure's list, and are given only where an element's atoms differ by 0.05 e or more.", "A Bader charge is not an oxidation state: in a salt it's usually smaller, and in an alloy it also counts how the atoms share the space.", "Our own script averages the atoms' charges, and gives any maximum of the density on a bond between two like atoms of a non-metal or metalloid to those atoms."], "caution": "The crystal's structure or ground state is in some doubt; see the notes after the results.", "values": {"mean_charges_e": {"C": 0.34, "H": 0.28, "O": -0.6, "N": -0.32, "Cl": -0.15}, "charges_of_unlike_sites_e": {"C1": 0.68, "C2": -0.01, "C3": 0.61, "C4": 0.04, "C5": 0.04, "C6": 0.25, "C7": 0.31, "C8": 1.03, "C9": 0.47, "C10": 0.06, "C11": 0.27, "H1": 0.09, "H2": 0.57, "H3": 0.18, "H4": 0.17, "H5": 0.13, "H6": 0.47, "H7": 0.48, "H8": 0.14, "O1": -0.47, "O2": -0.5, "O3": -1.21, "O4": -0.5, "O5": -0.51, "O6": -0.51, "O7": -0.5, "N1": -1.36, "N2": 0.36, "N3": 0.32, "N4": -1.26, "N5": 0.33}, "mean_basin_volumes_Å3": {"C": 9.3, "H": 4.2, "O": 15.6, "N": 9.8, "Cl": 27.7}}, "structure": {"cell": {"a": 6.996, "b": 8.116, "c": 12.019, "alpha": 96.36, "beta": 106.28, "gamma": 92.51}, "sites": [["C", "2i", 0.0277, 0.3782, 0.1217], ["C", "2i", 0.0351, 0.8178, 0.0496], ["C", "2i", 0.1044, 0.2631, 0.0524], ["C", "2i", 0.2335, 0.7845, 0.0787], ["C", "2i", 0.243, 0.995, 0.5702], ["C", "2i", 0.2527, 0.0755, 0.678], ["C", "2i", 0.2728, 0.0906, 0.4861], ["C", "2i", 0.2773, 0.2547, 0.7106], ["C", "2i", 0.2977, 0.6683, 0.0072], ["C", "2i", 0.2983, 0.2621, 0.5077], ["C", "2i", 0.2972, 0.3427, 0.6148], ["H", "2i", 0.0159, 0.0915, 0.8943], ["H", "2i", 0.2127, 0.4996, 0.8574], ["H", "2i", 0.2229, 0.8604, 0.5527], ["H", "2i", 0.318, 0.3331, 0.4405], ["H", "2i", 0.3376, 0.849, 0.1571], ["H", "2i", 0.3417, 0.1405, 0.0338], ["H", "2i", 0.3877, 0.27, 0.1628], ["H", "2i", 0.4503, 0.6357, 0.0238], ["O", "2i", 0.0928, 0.8622, 0.7355], ["O", "2i", 0.2207, 0.8603, 0.3496], ["O", "2i", 0.2713, 0.3183, 0.8088], ["O", "2i", 0.3068, 0.5906, 0.5397], ["O", "2i", 0.3312, 0.0925, 0.3075], ["O", "2i", 0.35, 0.5999, 0.7258], ["O", "2i", 0.346, 0.0011, 0.864], ["N", "2i", 0.1648, 0.5911, 0.9103], ["N", "2i", 0.2291, 0.9725, 0.7651], ["N", "2i", 0.275, 0.0097, 0.374], ["N", "2i", 0.3004, 0.2369, 0.0801], ["N", "2i", 0.3188, 0.5217, 0.6277], ["Cl", "2i", 0.1719, 0.4849, 0.2502]], "relaxed_in": "r²SCAN+rVV10", "starting_structure": "a measured one from the Crystallography Open Database"}, "ground_state": {"method": "r²SCAN+rVV10", "program": "our DFT code", "energy_above_hull_meV_per_atom": 513, "magnetic_order": "none"}, "notes_on_the_results": {"notes": ["The remaining notes are on the crystal's structure and ground state.", "Its volume ends 6% smaller than in the measured structure from which it began. The calculation leaves out thermal and zero-point expansion.", "In our tests on crystals of molecules, so narrow a gap in r²SCAN+rVV10 was typically 25 to 40% narrower than HSE06's, which may itself be too narrow."]}, "run_times": {"this_property": ["Our DFT code, r²SCAN+rVV10 single point with Bader charges (64 atoms, 72 k-points): 75 s on 16 vCPUs (Intel Xeon)."]}}